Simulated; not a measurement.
{"title": "SF₆ breaking its S–F bond, on bare Cu(111)", "sort": "an etchant's dissociation", "process": "chemical etching, by neutral molecules or atoms in a vacuum, with no ions, light or solvent", "equation": "the surface + SF₆(g) → F (on 2 Cu) + F (on 3 Cu) + SF₄ (on 1 Cu), where S65–F67 is stretched by over a fifth, where the SF₄ is held only through its F, with no bond from its S to the surface", "notation": "A star marks an atom that is bound to the rest of the solid, a dot a dangling bond, and (g) one molecule or atom in the gas.", "surface": "bare Cu(111).", "molecules": ["SF₆, sulfur hexafluoride"], "series": [{"series": "A molecule breaks one of its bonds on a bare surface (the surface: bare Cu(111))", "what_changes": "the etchant", "here": "SF₆"}, {"series": "A molecule breaks one of its bonds on a bare surface (the etchant: SF₆)", "what_changes": "the surface and its site", "here": "bare Cu(111)"}], "method": {"slab": "The slab was cut from the bulk crystal, with 4 atomic layers. The lowest 2 are held at the bulk's places. For this record DFT relaxed all but the 32 held atoms of the slab's 64 (Cu₆₄), in a periodic cell of 10.07 by 10.07 Å at 120° (0.88 nm²) that is 25 Å high.", "dft": "Plane-wave PAW DFT, with a cutoff of 570 eV (around which the plane waves fade out), a 4×4 mesh of k-points shifted from Γ by 0.5 and 0.5 of a step, Gaussian smearing of 0.2 eV and a dipole correction. Each gas is one molecule in a box, at the same cutoff. Structures were converged on r²SCAN+rVV10's own forces, to 0.03 eV/Å unless a doubt says otherwise, by our optimiser, in which a learned potential only chooses the next point. Each energy is then a single point with a search for lower electronic states, magnetic ones included. The values in rev-vdW-DF2 and RPBE are such single points on r²SCAN+rVV10's structures, and not those methods' own minima or saddles. RPBE has no dispersion term, so can put a state that dispersion binds, as it does a large adsorbed molecule, far too high.", "search": "Paths were searched with the potential PET-MAD (PET-MAD-S 1.6, learned from r²SCAN without spin), with D3(BJ) added. From 2 choices of reacting atoms it relaxed 100 poses with the bonds half made, tried to climb from 7 of them to saddles, and drove the bonds from 10 other starts, and found 5 paths, repeats included. The choices were of these sorts: with only F drawn to Cu; with F drawn to Cu and S to Cu. 4 of the lowest paths were then tried in DFT. The record gives one that runs downhill from the gas if there is one, and otherwise the lowest, preferring those without side reactions. Each saddle has a negative curvature in DFT, and was followed down on both sides. A lower path, or another reaction altogether, may exist. Any barrier between the gas and the path's start wasn't searched for in DFT. Beside those counts, a second search from 22 new starts, with another learned potential, offered DFT no further path. The lowest product was sought from poses of the whole gas, and then by 562 relaxations in another learned potential, with the fragments set down at random sites or as in like cases' products. DFT relaxed 3 of the forms that those searches gave, and 4 more, built by rule from this or like cases' products. The times that are listed leave out those searches' runs on the potentials.", "zero_point_terms": "They are harmonic, from the vibrations of 8 atoms at and around the reacting bonds, with all the others held.", "warnings": "The optimiser's points go through the program's interface for dynamics, which can warn of a trajectory's energy whenever the search jumps to an unrelated structure. A real change of electronic state at a given structure shows against its single point, and is then listed as a doubt."}, "known_errors": ["This sort of step hasn't been checked against measurements. Where 17 saddles from the same search were set against experiments, mostly for small molecules on silicon and metals, r²SCAN+rVV10's energy from the gas was off by 0.38 eV on average (70% of their mean size), and too low in 16. In a related check of 14 measured bonds of H, O, Cl and I atoms to metals, r²SCAN+rVV10 overbound by a mean 12% (28% in the four with a halogen), where RPBE erred by 5%.", "In a random 44 steps with a whole barrier, a harder search from another seed moved that by a mean 0.04 eV (3%), and lowered no highest saddle by over 0.05 eV, but in two it found only a barrier 0.3 or 0.5 eV (5 or 48%) higher. Of eight with a partial or stray path, it lowered one by 1.05 eV (75% of those barriers' mean). Of 11 with no barrier, it gave a saddle in one. ", "Energies are electronic ones, extrapolated to no smearing, with no zero-point, thermal or entropy terms and no spin–orbit coupling. They hold for this slab and coverage, and the slab's size wasn't varied for this case."], "doubts": ["Some of these results are doubtful; see the notes after them."], "reacting_bonds": {"mechanism_searched": "One S–F bond parts. The halves were drawn towards open atoms of the surface, but are free to end anywhere, or to part further.", "site_and_mechanism": "with only F drawn to Cu", "bonds_to_break": ["F66–S65"], "pairs_that_the_search_drew_together": ["Cu49–F66"]}, "outcome": "One saddle was found on the path. The lowest product found in which three of the gas's bonds have parted is 3 F (each on 3 Cu) + SF₃ (on 3 Cu). A separate search gave no usable product with just one of the gas's bonds parted.", "values": [{"quantity": "barrier", "definition": "The energy of the saddle less that of the path's start.", "eV": {"r²SCAN+rVV10": 0.5, "rev-vdW-DF2": 0.26, "RPBE": 0.57}, "agreement": "The slab's 2 methods with dispersion span 0.24 eV, or 48% of r²SCAN+rVV10's value.", "zero_point_term_to_add_eV": {"r²SCAN+rVV10": -0.15}}, {"quantity": "saddle's energy from the gas", "definition": "The energy of the saddle less that of the reactants apart. It's negative where the saddle lies below the gas's level.", "eV": {"r²SCAN+rVV10": 0.23, "rev-vdW-DF2": 0.09, "RPBE": 0.74}, "agreement": "The slab's 2 methods with dispersion agree on the sign, and span 0.14 eV, or 61% of r²SCAN+rVV10's value. RPBE, without dispersion, has the same sign as r²SCAN+rVV10.", "zero_point_term_to_add_eV": {"r²SCAN+rVV10": -0.15}}, {"quantity": "reverse barrier", "definition": "The energy of the saddle less that of the path's end.", "eV": {"r²SCAN+rVV10": 2.33, "rev-vdW-DF2": 2.03, "RPBE": 1.81}, "agreement": "The slab's 2 methods with dispersion span 0.30 eV, or 13% of r²SCAN+rVV10's value.", "zero_point_term_to_add_eV": {"r²SCAN+rVV10": 0.02}}, {"quantity": "largest rise", "definition": "Each method's own largest rise from one state to a later one, between the reactants and the products, among the states that it calculated. In r²SCAN+rVV10 it's from the path's start to the saddle.", "eV": {"r²SCAN+rVV10": 0.5, "rev-vdW-DF2": 0.26, "RPBE": 0.74}, "agreement": "The slab's 2 methods with dispersion span 0.24 eV, or 48% of r²SCAN+rVV10's value.", "zero_point_term_to_add_eV": {"r²SCAN+rVV10": -0.15}}, {"quantity": "adsorption energy", "definition": "The energy of the path's start less that of the reactants apart. It's negative where the gas binds, before it reacts. Only places near the reacting sites were searched.", "eV": {"r²SCAN+rVV10": -0.27, "rev-vdW-DF2": -0.17, "RPBE": 0.18}, "agreement": "The slab's 2 methods with dispersion agree on the sign, and span 0.10 eV, or 37% of r²SCAN+rVV10's value. RPBE, without dispersion, has the opposite sign to r²SCAN+rVV10.", "zero_point_term_to_add_eV": {"r²SCAN+rVV10": 0.0}}, {"quantity": "reaction energy", "definition": "The energy of the path's end less that of the reactants apart. It's negative where the step releases energy. The product is the minimum in which this path ends, and may not be the lowest.", "eV": {"r²SCAN+rVV10": -2.1, "rev-vdW-DF2": -1.94, "RPBE": -1.07}, "agreement": "The slab's 2 methods with dispersion agree on the sign, and span 0.16 eV, or 8% of r²SCAN+rVV10's value. RPBE, without dispersion, has the same sign as r²SCAN+rVV10.", "zero_point_term_to_add_eV": {"r²SCAN+rVV10": -0.17}}, {"quantity": "reaction energy to the lowest product found", "definition": "The energy of a further splitting, to the lowest product found, which DFT relaxed from a start that was built by rule from this or a like case's product. No path to that product was calculated. This case's series take this value. In it S65 is bonded to F69, F66, F71 and Cu54; F67 is bonded to Cu58, Cu57 and Cu62; F68 is bonded to Cu52, Cu51 and Cu56; F70 is bonded to Cu61, Cu64 and Cu49.", "eV": {"r²SCAN+rVV10": -3.34, "rev-vdW-DF2": -2.74, "RPBE": -1.43}, "agreement": "The slab's 2 methods with dispersion agree on the sign, and span 0.60 eV, or 18% of r²SCAN+rVV10's value. RPBE, without dispersion, has the same sign as r²SCAN+rVV10."}], "rate_constants": {"about": "log₁₀ of rates in s⁻¹ over one saddle at one site, by harmonic transition-state theory. Each takes its method's energies, and r²SCAN+rVV10's quantum vibrations of the atoms that the zero-point terms cover, with those under 50 cm⁻¹ raised to that. The spread is that of the methods with dispersion. It isn't the whole error, since tunnelling, other paths, anharmonic motion and the other atoms' entropy are left out. None is given where a barrier is too low for the theory, or from a molecule that the method binds by under 3kT. They haven't been checked against measurements, and aren't rates of growth or etching.", "tables": [{"of": "From the gas over the saddle. It's for a free site and an ideal gas at 1 Torr, and holds while adsorbed molecules mostly desorb again. None is given where they would mostly fill the site.", "rates": [{"celsius": 25, "log10_per_second": {"r²SCAN+rVV10": 0.8, "rev-vdW-DF2": 3.1, "RPBE": -7.9}, "spread_in_decades": 2.3}, {"celsius": 250, "log10_per_second": {"r²SCAN+rVV10": 2.3, "rev-vdW-DF2": 3.6, "RPBE": -2.6}, "spread_in_decades": 1.3}, {"celsius": 600, "log10_per_second": {"r²SCAN+rVV10": 3.4, "rev-vdW-DF2": 4.2, "RPBE": 0.5}, "spread_in_decades": 0.8}]}, {"of": "From the path's start over the saddle. The molecule can desorb instead, so this doesn't rank gases by how readily they react.", "rates": [{"celsius": 25, "log10_per_second": {"r²SCAN+rVV10": 7.1, "rev-vdW-DF2": 11.1, "RPBE": null}, "spread_in_decades": 4.0}, {"celsius": 250, "log10_per_second": {"r²SCAN+rVV10": 10.1, "rev-vdW-DF2": null, "RPBE": null}}, {"celsius": 600, "log10_per_second": {"r²SCAN+rVV10": 11.8, "rev-vdW-DF2": null, "RPBE": null}}]}, {"of": "Backwards from the path's end over the saddle.", "rates": [{"celsius": 25, "log10_per_second": {"r²SCAN+rVV10": -27.6, "rev-vdW-DF2": -22.4, "RPBE": -18.7}, "spread_in_decades": 5.2}, {"celsius": 250, "log10_per_second": {"r²SCAN+rVV10": -10.6, "rev-vdW-DF2": -7.6, "RPBE": -5.5}, "spread_in_decades": 3.0}, {"celsius": 600, "log10_per_second": {"r²SCAN+rVV10": -1.5, "rev-vdW-DF2": 0.2, "RPBE": 1.5}, "spread_in_decades": 1.7}]}]}, "states": {"about": "All of these are r²SCAN+rVV10's, unless a key names another method. An atom's number is its place in the cell, and a bonded neighbour is any atom within about 1.3 times the sum of the covalent radii, which at a saddle can be a mere contact. Energies count from the surface before the step, with any arriving gas far away. An imaginary wavenumber is from DFT's curvature along a direction that the optimiser's model gave, so its size is a lower limit. Atoms' moments are Hirshfeld's. Where a molecule has no bound empty level, its LUMO is a state of its box. A d band's centre is taken from 10 eV below the Fermi level to 5 eV above. The dipole is the whole cell's, and is positive where its positive end is on top.", "in_order": [{"state": "the surface before the step", "is": "a minimum", "bonded_neighbours_Å": {"Cu49": "9 Cu at 2.50 to 2.52"}, "bader_charges_e": {"Cu49": -0.03}, "work_function_eV": 4.93, "d_band_centres_from_the_fermi_level_eV": {"Cu49": -2.64}, "dipole_e_Å": 0.0}, {"state": "the arriving gas", "is": "a molecule of SF₆", "lengths_Å": {"F66–S65": 1.57}, "bonded_neighbours_Å": {"S65": "F67 1.57, F71 1.57, F69 1.57, F70 1.57, F66 1.57, F68 1.57", "F66": "S65 1.57"}, "bader_charges_e": {"S65": 4.15, "F66": -0.69}, "homo_lumo_gap_eV": {"r²SCAN+rVV10": 8.23}}, {"state": "the path's start", "is": "a minimum", "energy_eV": -0.27, "lengths_Å": {"F66–S65": 1.58, "Cu49–F66": 3.08}, "bonded_neighbours_Å": {"Cu49": "9 Cu at 2.50 to 2.52", "S65": "F70 1.57, F69 1.57, F71 1.57, F67 1.58, F66 1.58, F68 1.58", "F66": "S65 1.58"}, "bader_charges_e": {"Cu49": 0.0, "S65": 4.13, "F66": -0.71, "sum over the atoms from the gas": -0.06}, "work_function_eV": 4.77, "dipole_e_Å": 0.08}, {"state": "the saddle", "is": "a saddle", "energy_eV": 0.23, "lengths_Å": {"F66–S65": 1.74, "Cu49–F66": 2.27}, "imaginary_wavenumber_per_cm": 379, "bonded_neighbours_Å": {"Cu49": "9 Cu at 2.50 to 2.57", "S65": "F71 1.59, F69 1.59, F70 1.59, F67 1.73, F68 1.74, F66 1.74", "F66": "S65 1.74"}, "bader_charges_e": {"Cu49": 0.11, "S65": 3.23, "F66": -0.6, "sum over the atoms from the gas": -0.56}, "moments_muB": {"cell": 0.3, "Cu49": 0.0, "S65": 0.1, "F66": 0.05}, "work_function_eV": 5.19, "dipole_e_Å": -0.12}, {"state": "the path's end", "is": "a minimum", "energy_eV": -2.1, "lengths_Å": {"F66–S65": 2.89, "Cu49–F66": 2.09}, "bonded_neighbours_Å": {"Cu49": "F66 2.09, 9 Cu at 2.44 to 2.62", "S65": "F71 1.55, F69 1.57, F70 1.60, F67 1.92", "F66": "Cu53 2.06, Cu52 2.07, Cu49 2.09"}, "bader_charges_e": {"Cu49": 0.24, "S65": 2.67, "F66": -0.73, "sum over the atoms from the gas": -1.48}, "work_function_eV": 4.93, "dipole_e_Å": 0.01, "other_bonds_since_the_reactants": "Cu50–F68, Cu52–F66, Cu53–F66, Cu54–F68 and Cu61–F67 formed, and S65–F68 parted"}]}, "structures": {"about": "Positions in Å of the reacting groups and the atoms that hold them, with the vacuum along +z. The minima and saddles are r²SCAN+rVV10's. The slab is periodic in its plane, so two bonded atoms may be printed a cell apart.", "the path's start": "Cu49 -0.01 5.82 12.13; Cu50 -1.27 8.00 12.13; Cu52 1.25 3.64 12.14; Cu53 2.51 5.82 12.14; Cu54 1.25 8.00 12.13; Cu61 -2.53 5.82 12.13; S65 -1.26 6.56 16.13; F66 -0.15 5.90 15.21; F67 -2.38 5.91 15.22; F68 -1.26 7.84 15.21; F69 -1.26 5.27 17.04; F70 -0.14 7.20 17.02; F71 -2.36 7.21 17.04", "the saddle": "Cu49 0.02 5.80 12.16; Cu50 -1.27 8.03 12.15; Cu52 1.26 3.63 12.13; Cu53 2.52 5.82 12.13; Cu54 1.27 8.01 12.11; Cu61 -2.55 5.80 12.15; S65 -1.27 6.57 15.47; F66 -0.08 5.87 14.42; F67 -2.49 5.88 14.46; F68 -1.28 7.96 14.42; F69 -1.27 5.26 16.37; F70 -0.12 7.24 16.35; F71 -2.40 7.24 16.37", "the path's end": "Cu49 -0.04 5.79 12.11; Cu50 -1.31 8.05 12.14; Cu52 1.25 3.56 12.17; Cu53 2.58 5.85 12.17; Cu54 1.30 8.05 12.17; Cu61 -2.55 5.81 12.21; S65 -0.83 6.12 15.27; F66 1.28 5.08 13.58; F67 -2.44 5.81 14.28; F68 -0.05 7.73 13.71; F69 -1.40 5.10 16.31; F70 0.43 6.44 16.22; F71 -1.58 7.36 15.80"}, "notes_on_the_results": {"doubts": ["By the path's end, S65–F68 parted too. The search didn't ask for that, and the energies include it.", "The single point of the saddle has a force of 0.10 eV/Å, where the run that made its structure had 0.01. That run had no spin, and the single point has moments."]}, "run_times": ["search for the step's paths with the learned potential PET-MAD and D3(BJ) (71 atoms): 2,527 s on 16 vCPUs (AMD EPYC).", "starts for a second search with the learned potential PET-MAD and D3(BJ) (71 atoms): 291 s on 8 vCPUs (AMD EPYC).", "searches for saddles and their ends with a learned potential, and not DFT (71 atoms): 85 s on one shared H100.", "r²SCAN+rVV10 relaxation, with the learned potential PET-MAD choosing the steps, 10 runs (64 to 71 atoms): 169 to 1,326 s each on 16 vCPUs (AMD EPYC, AMD EPYC 9755, Intel Xeon, Intel Xeon 6975P-C, Intel Xeon Platinum 8488C).", "r²SCAN+rVV10 single point, with a search for lower electronic states, 13 runs (64 to 71 atoms): 837 to 2,149 s each on 16 vCPUs (AMD EPYC, AMD EPYC 9755, Intel Xeon 6975P-C).", "r²SCAN+rVV10 relaxation of a molecule in the DFT code, with the learned potential PET-MAD choosing the steps (7 atoms): 19 s on 8 vCPUs (AMD EPYC).", "r²SCAN+rVV10 single point of a molecule in the DFT code, with a search for lower electronic states (7 atoms): 17 s on 8 vCPUs (AMD EPYC).", "r²SCAN+rVV10 search for saddles and their ends in the DFT code, with the learned potential PET-MAD choosing the steps (71 atoms): 2,854 s on 16 vCPUs (AMD EPYC).", "rev-vdW-DF2 single point, with a search for lower electronic states, 2 runs (64 to 71 atoms): 350 to 721 s each on 16 vCPUs (AMD EPYC, AMD EPYC 9755).", "RPBE single point, with a search for lower electronic states, 2 runs (64 to 71 atoms): 257 to 814 s each on 16 vCPUs (AMD EPYC, AMD EPYC 9755).", "rev-vdW-DF2 single point of a molecule in the DFT code, with a search for lower electronic states (7 atoms): 13 s on 8 vCPUs (AMD EPYC).", "RPBE single point of a molecule in the DFT code, with a search for lower electronic states (7 atoms): 8 s on 8 vCPUs (AMD EPYC).", "rev-vdW-DF2 single points on 3 structures in the DFT code, with a search for lower electronic states (71 atoms): 995 s on 32 vCPUs (AMD EPYC).", "RPBE single points on 3 structures in the DFT code, with a search for lower electronic states (71 atoms): 701 s on 32 vCPUs (AMD EPYC).", "r²SCAN+rVV10 force constants by finite differences in the DFT code, 4 runs (64 to 71 atoms): 402 to 2,834 s each on 16 vCPUs (AMD EPYC, Intel Xeon).", "r²SCAN+rVV10 force constants by finite differences in the DFT code (7 atoms): 94 s on 8 vCPUs (AMD EPYC)."]}